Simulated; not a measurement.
{"formula": "Bi2OS2", "space_group": "C2/m", "property": "relaxed structure and formation energy", "method": {"name": "r²SCAN+rVV10", "program": "dft", "known_error": "On layered crystals in our tests, it missed measured formation enthalpies by 0.08 eV per atom and volumes by 1.9% on average. Its competing phases and elements may have used any of our builds. Put on one zero, their energies agreed within 0.13 meV per atom in nine of ten, but about one magnetic run in fifty ended in another state."}, "notes": ["The values with spin–orbit coupling rest on a further run, with no atom moved. All the others leave it out. In our tests on four compounds of Pb, formation energies lay 0.12 eV per atom below measured enthalpies on average without the coupling, and 0.03 below with it.", "The hull is built from a list of measured and predicted phases of these elements, in the same method. Most of those were relaxed by a learned potential and then loosely by DFT, which in a few left the potential's cell as it was.", "Without spin–orbit coupling, which lowers free atoms of Tl, Pb, Bi and Po, the cohesive energy is too high.", "A label such as Bi1 counts that element's sites, in the structure's order.", "The formation energy is relative to rhombohedral Bi, O₂ molecules and orthorhombic S₈.", "Without spin–orbit coupling, the gap in r²SCAN+rVV10 of a compound of Pb, Bi or Po can be far wider than the real one, as it is in PbTe and Bi₂Te₃.", "With spin–orbit coupling a gap in r²SCAN+rVV10 is usually too narrow, so it needn't be nearer the real one than the gap without."], "values": {"formation_energy_eV_per_atom": -0.732, "energy_above_hull_meV_per_atom": 56, "cohesive_energy_eV_per_atom": 3.55, "band_gap_eV": 1.62, "gap_is_direct": false, "least_direct_gap_eV": 1.76, "density_g_per_cm3": 7.11, "volume_Å3_per_atom": 23.27, "magnetic_order": "none", "formation_energy_with_spin_orbit_eV_per_atom": -0.597, "band_gap_with_spin_orbit_eV": 1.2, "least_direct_gap_with_spin_orbit_eV": 1.23, "dimensions_of_bonding": 2, "is_polar": false, "nearest_neighbours_Å": {"Bi–O": 2.14, "Bi–S": 2.54}, "neighbours": {"Bi1": "5 S (1 at 2.54, 2 at 2.76 and 2 at 2.97 Å) [BiS₅ square pyramid]", "Bi2": "3 O (1 at 2.14 and 2 at 2.23 Å) and 1 S at 2.65 Å [BiO₃S, all to one side, with angles of 72, 82, 104 and 135°]", "O": "3 Bi (1 at 2.14 and 2 at 2.23 Å)", "S1": "3 Bi (1 at 2.54 and 2 at 2.97 Å)", "S2": "3 Bi (1 at 2.65 and 2 at 2.76 Å)"}, "shortest_distances_of_other_pairs_Å": {"Bi–Bi": 3.53}, "lowest_mixture_of_other_formulas": [{"formula": "Bi2S3", "space_group": "Pnma", "share_of_atoms": 0.5, "formation_energy_eV_per_atom": -0.454, "structure_is_from": "the Materials Project"}, {"formula": "Bi2O2S", "space_group": "Pnnm", "share_of_atoms": 0.5, "formation_energy_eV_per_atom": -1.112, "structure_is_from": "the Materials Project"}], "energy_above_that_mixture_meV_per_atom": 51}, "measured": ["Measured on Bi2OS2 (tetragonal layered, CeOBiS2 type, P4/nmm): band gap 0.99 eV (powder, diffuse reflectance).", "Measured on Bi2S2O (P4/nmm): optical gap 0.99 eV (from a Tauc plot that assumes a direct transition, at an unstated temperature, by diffuse reflectance, on a powder)."], "structure": {"cell": {"a": 10.986, "b": 4.108, "c": 10.546, "beta": 102.08}, "sites": [["Bi", "4i", 0.1119, 0, 0.3828], ["Bi", "4i", 0.198, 0, 0.863], ["O", "4i", 0.2421, 0, 0.0705], ["S", "4i", 0.3476, 0, 0.4097], ["S", "4i", 0.4173, 0, 0.7959]], "relaxed_in": "r²SCAN+rVV10", "before_relaxation": {"source": "a calculated one from the Alexandria database", "space_group": "C2/m", "cell": {"a": 11.227, "b": 4.147, "c": 10.86, "beta": 101.41}, "sites": [["Bi", "4i", 0.1162, 0, 0.3875], ["Bi", "4i", 0.2032, 0, 0.8636], ["O", "4i", 0.2383, 0, 0.0689], ["S", "4i", 0.3489, 0, 0.411], ["S", "4i", 0.4155, 0, 0.787]]}}, "notes_on_the_results": {"notes": ["DFT reaches this structure both by itself and after a learned potential has taken the relaxation's first steps. No distortion of lower symmetry was looked for, except any that an order of spins or orbitals brings, so the crystal may be unstable against one.", "Through its 5 S, Bi1 shares edges with 4 Bi, and corners with 2 Bi (Bi–S–Bi 102°). Through its 3 O and 1 S, Bi2 shares edges with 2 Bi, and corners with 4 Bi (Bi–O/S–Bi 102 to 135°).", "The strongest bonds, judged by their lengths, form layers, and the shortest contact between those is S–S at 3.49 Å.", "The crystal lies 56 meV per atom above another structure of this formula, one from the Materials Project in space group P4/nmm. That structure has a formation energy of −0.788 eV per atom and 21.7 Å³ per atom, and is listed with 10 atoms in its primitive cell. On its own mesh of k-points, that structure's gap is 1.3 eV in r²SCAN+rVV10. The Materials Project or the COD lists a sample in that space group.", "No moments survive from a start with parallel spins.", "The band gap is indirect, from the zone-boundary point k = (0.5, 0.5, −0.5) to a point near k = (1, 0.2, −0.46). The least direct gap lies at the zone-boundary point k = (1, 0, −0.5). Here k is in the reciprocal axes of the conventional cell."]}, "run_times": {"relaxation_and_ground_state": ["The learned potential PET-MAD, first guess at the structure, which DFT may not use (10 atoms): 12 s on 4 vCPUs (AMD EPYC).", "r²SCAN+rVV10 single point, 3 runs (10 atoms): from 7 s (30 k-points) to 15 s (40 k-points, spin-polarised) on 4 vCPUs (AMD EPYC), summing to 33 s.", "r²SCAN+rVV10 relaxation, 2 runs (10 atoms): 13 s (40 k-points, 11 steps) and 23 s (180 k-points, 6 steps) on 16 vCPUs (AMD EPYC).", "r²SCAN+rVV10 relaxation (10 atoms, 30 k-points, 8 steps): 18 s on 4 vCPUs (AMD EPYC).", "r²SCAN+rVV10 single point with band energies, 2 runs (10 atoms, 48 k-points): 6 s (bands at 63 k-points) and 8 s (bands at 99 k-points) on 16 vCPUs (AMD EPYC).", "r²SCAN+rVV10 single point with band energies (10 atoms, 48 k-points, bands at 45 k-points): 15 s on 4 vCPUs (AMD EPYC).", "r²SCAN+rVV10+SOC single point with band energies, 2 runs (10 atoms, 30 k-points): 8 s (bands at 11 k-points) and 12 s (with a search for the band edges over many further k-points) on 16 vCPUs (AMD EPYC).", "Together these used 24 vCPU-minutes."]}}